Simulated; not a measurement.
{"formula": "Ba2MgAl2Sb4", "space_group": "C2/m", "property": "effective masses", "method": {"name": "r²SCAN+rVV10 without spin–orbit coupling or phonons, as the bare bands' conductivity masses, averaged over each edge's carriers at 300 K", "program": "The DFT code and BoltzTraP2 26.3.1", "known_error": "Our tests don't cover masses that fail their checks, or that are from a gap under 0.1 eV."}, "caution": "Some of these results are doubtful; see the notes after them.", "structure": {"cell": {"a": 16.756, "b": 4.332, "c": 8.068, "beta": 109.15}, "sites": [["Ba", "4i", 0.1226, 0, 0.5491], ["Mg", "2a", 0, 0, 0], ["Al", "4i", 0.3309, 0, 0.0207], ["Sb", "4i", 0.2111, 0, 0.1952], ["Sb", "4i", 0.4854, 0, 0.2397]], "relaxed_in": "r²SCAN+rVV10", "starting_structure": "a calculated one from the Alexandria database"}, "values": {"electron_mass_mₑ": null, "hole_mass_mₑ": null}, "ground_state": {"method": "r²SCAN+rVV10", "program": "dft", "energy_above_hull_meV_per_atom": 61, "magnetic_order": "none"}, "notes_on_the_results": {"notes": ["Carrier masses, by BoltzTraP2 on the DFT code's bands in r²SCAN+rVV10 without spin–orbit coupling, whose gap is 0.10 eV. They are averaged over the carriers in all of a band edge's valleys at 300 K, with one relaxation time. Below, k is in the reciprocal axes of the conventional cell. The figures in these notes are only a guide, and aren't given as values.", "Electrons, whose edge lies at the zone-boundary point k = (1, 0, 0): 0.13 mₑ along b, 0.97 at 16° from the normal to the ab plane and 1.80 at 16° from a, with a harmonic mean of 0.32. Their density-of-states mass, with all bands and valleys, is 0.89 mₑ. At the edge's own wavevector, the next band lies 1.25 eV higher. Among the states within 0.1 eV of the edge, that vertical distance falls to about 0.29 eV.", "Holes, whose edge lies at the zone-boundary point k = (0.5, 0.5, 0): 0.17 mₑ along c, 2.91 along b and 2.93 normal to the bc plane, with a harmonic mean of 0.45. Their density-of-states mass, with all bands and valleys, is 1.61 mₑ. At the edge's own wavevector, the next band lies 1.87 eV lower. Among the states within 0.1 eV of the edge, that vertical distance falls to about 1.25 eV.", "With a gap under 0.1 eV the masses are unsure, since a slight error in the levels could close it, or change a light mass greatly.", "The remaining notes are on the crystal's structure and ground state.", "In r²SCAN+rVV10, a gap as narrow as this crystal's is often half the real one, or less."]}, "run_times": {"this_property": ["r²SCAN+rVV10 single point with band energies, 6 runs (9 atoms, 80 k-points): from 9 s (bands at 58 k-points) to 16 s (bands at 320 k-points) on 16 vCPUs (AMD EPYC), summing to 72 s.", "BoltzTraP2, band interpolation and Boltzmann transport (9 atoms, 5 bands, 691 irreducible k-points): 31 s on 4 vCPUs (AMD EPYC).", "Together these used 21 vCPU-minutes."]}}